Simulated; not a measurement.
{"formula": "Ir2InSi", "space_group": "P2/m", "property": "Bader charges", "method": {"name": "r²SCAN, with Bader's analysis of the density", "program": "our DFT code", "known_error": "In our tests on over 100 crystals, our DFT code's and VASP's mean charges of an element differed by 0.01 e in the median, and by about 0.3 e at most, in perchlorates, where our DFT code's match a calculation with all the electrons."}, "notes": ["A Bader charge is not an oxidation state: in a salt it's usually smaller, and in an alloy it also counts how the atoms share the space.", "Our own script averages the atoms' charges, and gives any maximum of the density on a bond between two like atoms of a non-metal or metalloid to those atoms.", "Electrons between the atoms, as in an electride, count as an atom's unless the density has a maximum there.", "The values leave out spin–orbit coupling."], "values": {"mean_charges_e": {"Ir": -1.15, "In": 0.67, "Si": 1.63}, "mean_basin_volumes_Å3": {"Ir": 19.0, "In": 15.8, "Si": 7.2}}, "structure": {"cell": {"a": 2.921, "b": 2.897, "c": 7.248, "beta": 96.62}, "sites": [["Ir", "2m", 0.4216, 0, 0.3027], ["In", "1b", 0, 0.5, 0], ["Si", "1f", 0, 0.5, 0.5]], "relaxed_in": "r²SCAN", "starting_structure": "a calculated one from the Alexandria database"}, "ground_state": {"method": "r²SCAN", "program": "our DFT code", "energy_above_hull_meV_per_atom": 101, "magnetic_order": "none"}, "run_times": {"this_property": ["Our DFT code, r²SCAN single point with Bader charges (4 atoms, 3,528 k-points): 23 s on 16 vCPUs (Intel Xeon)."]}}